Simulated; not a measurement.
{"formula": "Ba4BiSbO", "space_group": "I4mm", "property": "electric field gradients and quadrupole couplings", "method": {"name": "r²SCAN+rVV10", "program": "dft", "known_error": "In our tests on 74 crystals, 83 quadrupole couplings of various elements lay typically 10% from the measured ones, and within 25% four times in five, though small ones can be far off."}, "notes": ["The gradients are for atoms at rest. Vzz is the tensor's principal value of largest size. A coupling is the size of eQVzz/h, for the isotope's tabulated quadrupole moment Q (Stone, IAEA, INDC(NDS)-0833, 2021, and for Bi arXiv:2503.19488). A site's number counts its element's sites in the structure's order. The gradients are calculated with harder PAW data than usual, which can change the gradients at elements other than Bi by about a tenth.", "Spin–orbit coupling is left out, which can move the gradients at and beside Bi and Sb. In our tests it moved some heavy elements' by next to nothing, and Bi's in Bi₂Se₃ by over half.", "The remaining notes are on the crystal's structure and ground state.", "The ground state's two gaps alone don't show whether spin–orbit coupling has inverted the bands.", "Without spin–orbit coupling, the gap in r²SCAN+rVV10 of a compound of Pb, Bi or Po can be far wider than the real one, as it is in PbTe and Bi₂Te₃.", "With spin–orbit coupling a gap in r²SCAN+rVV10 is usually too narrow, unless the bands are inverted, so it needn't be nearer the real one than the gap without."], "caution": "The crystal's structure or ground state is in some doubt; see the notes after the results.", "structure": {"cell": {"a": 5.237, "c": 18.7}, "sites": [["Ba", "2a", 0, 0, 0], ["Ba", "2a", 0, 0, 0.3462], ["Ba", "4b", 0, 0.5, 0.1625], ["Bi", "2a", 0, 0, 0.8028], ["Sb", "2a", 0, 0, 0.5291], ["O", "2a", 0, 0, 0.1426]], "relaxed_in": "r²SCAN+rVV10", "starting_structure": "a calculated one from the Open Quantum Materials Database"}, "values": {"sites": {"Ba1": {"Vzz_1e21_V_per_m2": -8.2, "asymmetry": 0.0, "isotope": "137Ba", "quadrupole_coupling_size_MHz": 46.8, "highest_NQR_line_MHz": 23.4}, "Ba2": {"Vzz_1e21_V_per_m2": 4.38, "asymmetry": 0.0, "isotope": "137Ba", "quadrupole_coupling_size_MHz": 25.0, "highest_NQR_line_MHz": 12.5}, "Ba3": {"Vzz_1e21_V_per_m2": -15.4, "asymmetry": 0.55, "isotope": "137Ba", "quadrupole_coupling_size_MHz": 87.7, "highest_NQR_line_MHz": 46.0}, "Bi": {"Vzz_1e21_V_per_m2": -7.75, "asymmetry": 0.0, "Vzz_axis": "along c (towards a neighbouring Ba)", "isotope": "209Bi", "quadrupole_coupling_size_MHz": 79.1, "highest_NQR_line_MHz": 13.2}, "Sb": {"Vzz_1e21_V_per_m2": -2.72, "asymmetry": 0.0, "isotope": "121Sb", "quadrupole_coupling_size_MHz": 35.7, "highest_NQR_line_MHz": 10.7}, "O": {"Vzz_1e21_V_per_m2": 2.79, "asymmetry": 0.0, "isotope": "17O", "quadrupole_coupling_size_MHz": 1.73, "highest_NQR_line_MHz": 0.518}}}, "ground_state": {"method": "r²SCAN+rVV10", "program": "dft", "energy_above_hull_meV_per_atom": 0, "magnetic_order": "none"}, "notes_on_the_results": {"notes": ["By Löwdin's projections, Bi's p orbital along the axis of Vzz holds 1.34 electrons, and the two across it 1.33 each on average. These counts move charge from anions to cations, so they compare only between sites with like neighbours, and to about 0.03 electron. In our tests an imbalance of under 0.2 electron followed the gradient poorly.", "The remaining notes are on the crystal's structure and ground state.", "The crystal's relaxation moved far from the starting structure."]}, "run_times": {"this_property": ["r²SCAN+rVV10 single point with electric field gradients (7 atoms, 147 k-points, 800 eV cutoff): 93 s on 4 vCPUs (AMD EPYC).", "r²SCAN+rVV10 single point (7 atoms, 147 k-points): 16 s on 4 vCPUs (AMD EPYC).", "Together these used 7.3 vCPU-minutes."]}}